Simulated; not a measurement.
{"material": "amorphous Sr₀.₈Zr₀.₂O₀.₈₇N₀.₂₂ on Si₃Ge", "family": "amorphous insulators on silicon, germanium and other cubic channels", "design": {"channel": "Si3Ge", "host": "Sr", "guest": "Zr", "share": 0.2, "nitrogen": 0.2}, "what": "one cell of amorphous Sr₀.₈Zr₀.₂O₀.₈₇N₀.₂₂", "formula": "Sr37Zr9N10O40", "method": "Quenched from the melt with the learned potential PET-MAD, which also gave the vibrations, and relaxed with its cell in r²SCAN (our DFT code). The gap with vibrations is from one snapshot, so its difference from the gap at rest is noisy. A gap is at Γ. It passes over one filled level for every 20 anions, and up to as many empty ones that are spread over fewer than ten atoms. The optical permittivity is from r²SCAN in VASP.", "check_against_measurements": {"summary": "This method failed its check, against internal photoemission from one group on 12 channels and photoemission from seven groups on silicon. Between channels, a change in the insulator's conduction edge over the channel's valence edge was 0.68 eV off (root mean square), where 0.5 was allowed and predicting no change gives 0.70. A change of insulator was 0.69 eV off for electrons, against 0.64, and 0.87 for holes, against 0.92. Without silica, both were about twice as far off as predicting no change. Against internal photoemission, the conduction edges of insulators other than silica lay 0.5 eV too low on silicon, on average, and 0.5 eV too high on germanium. Barriers for holes were 0.7 eV too high on average, and Al₂O₃'s and HfO₂'s on silicon 0.9 to 2.3 eV too high. Nine of the alloy channels weren't compared, SiGe among them. The channel's gap, which the barrier for electrons subtracts, is unchecked, as are the density, the permittivity and the bonds.", "properties": {}}, "caveats": ["By our own rule, a cell is partly crystallised if its cations' strongest Bragg peak is over half a perfect crystal's. Glassy ones have 0.15 to 0.4 of it, and some lie between.", "The hybrid's gaps of these glasses can miss those of real films by about 2 eV either way. Silica's is 9.9 eV against a measured 8.9 (Afanas'ev and Stesmans, 2000)."], "quench_ps": 13.8, "partly_crystallised": false, "gap_ev": {"r2scan": 1.164, "hse06": 1.877, "dielectric_dependent_pbe0": 2.689, "dielectric_dependent_pbe0_with_vibrations": 2.689}, "cations": {"Sr": {"anions_around": 5.027, "median_bond_angstrom": 2.506}, "Zr": {"anions_around": 4.778, "median_bond_angstrom": 2.078}}, "largest_force_left_ev_angstrom": 0.027, "structure_from_learned_potential": {"lattice_angstrom": [[12.466, 0.0, 0.0], [0.0, 12.466, 0.0], [0.0, 0.0, 12.466]], "sites_fractional": [["Sr", 0.0454, 0.3211, 0.2877], ["O", 0.097, 0.8443, 0.9028], ["N", 0.6161, 0.113, 0.585], ["Sr", 0.1374, 0.0724, 0.7361], ["Sr", 0.7558, 0.599, 0.5139], ["Sr", 0.641, 0.1354, 0.0821], ["Sr", 0.7442, 0.6833, 0.8273], ["Sr", 0.5302, 0.4928, 0.367], ["O", 0.4456, 0.4149, 0.2221], ["O", 0.0083, 0.9534, 0.1072], ["N", 0.8464, 0.2039, 0.4514], ["Sr", 0.4338, 0.897, 0.7826], ["O", 0.4939, 0.8265, 0.5989], ["Zr", 0.114, 0.9788, 0.9834], ["O", 0.3516, 0.2088, 0.4817], ["Sr", 0.3666, 0.2513, 0.2791], ["Sr", 0.1792, 0.7866, 0.7326], ["O", 0.8691, 0.7377, 0.4534], ["Sr", 0.0269, 0.6876, 0.0123], ["Sr", 0.2878, 0.4824, 0.1366], ["O", 0.6147, 0.8122, 0.822], ["O", 0.0986, 0.1094, 0.5155], ["Zr", 0.7923, 0.3612, 0.0682], ["O", 0.0014, 0.0704, 0.9001], ["Sr", 0.6669, 0.8968, 0.6543], ["Sr", 0.034, 0.7166, 0.3656], ["Zr", 0.8595, 0.86, 0.1076], ["O", 0.8582, 0.7866, 0.9657], ["Sr", 0.8765, 0.2087, 0.8594], ["Sr", 0.8074, 0.6054, 0.2359], ["Sr", 0.182, 0.9132, 0.5127], ["O", 0.1916, 0.6209, 0.046], ["Sr", 0.9061, 0.1219, 0.1319], ["O", 0.0266, 0.1306, 0.2856], ["Sr", 0.309, 0.5701, 0.897], ["Sr", 0.6852, 0.3998, 0.7739], ["O", 0.0337, 0.9093, 0.6686], ["Sr", 0.3201, 0.772, 0.0414], ["O", 0.521, 0.3138, 0.7458], ["N", 0.4753, 0.843, 0.1405], ["Sr", 0.5288, 0.4206, 0.0465], ["O", 0.2386, 0.95, 0.0872], ["O", 0.1418, 0.7135, 0.5357], ["O", 0.1877, 0.2543, 0.6811], ["O", 0.7297, 0.7898, 0.1667], ["Sr", 0.9467, 0.3493, 0.5534], ["Sr", 0.6057, 0.1508, 0.8061], ["Zr", 0.93, 0.0593, 0.3996], ["O", 0.8299, 0.7888, 0.6838], ["N", 0.7648, 0.262, 0.2017], ["Zr", 0.7755, 0.131, 0.6024], ["Zr", 0.1976, 0.2299, 0.5271], ["Sr", 0.2392, 0.5417, 0.5436], ["O", 0.5619, 0.9391, 0.3758], ["Sr", 0.1485, 0.2762, 0.0049], ["Sr", 0.3706, 0.0784, 0.0279], ["O", 0.2838, 0.962, 0.6708], ["N", 0.7203, 0.5086, 0.0861], ["O", 0.3173, 0.5154, 0.7121], ["Zr", 0.4472, 0.953, 0.2561], ["N", 0.4808, 0.108, 0.2037], ["O", 0.8249, 0.0097, 0.2882], ["O", 0.7797, 0.0651, 0.7558], ["O", 0.4162, 0.5833, 0.4905], ["O", 0.8189, 0.2822, 0.6839], ["Sr", 0.6516, 0.1087, 0.3563], ["N", 0.8642, 0.4557, 0.3906], ["Sr", 0.571, 0.6708, 0.1519], ["Sr", 0.5158, 0.2814, 0.5606], ["Sr", 0.1494, 0.9792, 0.2555], ["N", 0.8292, 0.9814, 0.5297], ["Sr", 0.4779, 0.6357, 0.6756], ["O", 0.3081, 0.3786, 0.9627], ["O", 0.638, 0.6555, 0.3559], ["O", 0.778, 0.994, 0.0485], ["Sr", 0.4287, 0.0088, 0.5244], ["O", 0.212, 0.1038, 0.9238], ["O", 0.519, 0.0363, 0.9236], ["Sr", 0.8984, 0.9222, 0.8268], ["O", 0.9489, 0.3062, 0.0291], ["O", 0.9518, 0.734, 0.1842], ["N", 0.3191, 0.9251, 0.362], ["Zr", 0.922, 0.8531, 0.5647], ["O", 0.6677, 0.5682, 0.6876], ["N", 0.7044, 0.2829, 0.953], ["Sr", 0.4561, 0.7592, 0.4245], ["O", 0.2005, 0.3094, 0.1865], ["O", 0.3363, 0.7528, 0.8402], ["Sr", 0.7302, 0.8451, 0.3537], ["O", 0.4379, 0.5886, 0.0405], ["O", 0.6235, 0.331, 0.4138], ["Sr", 0.3354, 0.3356, 0.7798], ["O", 0.1303, 0.3616, 0.4652], ["Zr", 0.7741, 0.3246, 0.3562], ["Sr", 0.6175, 0.8863, 0.9988], ["O", 0.017, 0.9096, 0.4102]]}, "structure_after_r2scan": {"lattice_angstrom": [[12.542, 0.074, -0.159], [0.074, 12.383, -0.345], [-0.159, -0.345, 12.322]], "sites_fractional": [["Sr", 0.0418, 0.3189, 0.2774], ["O", 0.1108, 0.8476, 0.8953], ["N", 0.6152, 0.1246, 0.5874], ["Sr", 0.1294, 0.0723, 0.7329], ["Sr", 0.7563, 0.6073, 0.5207], ["Sr", 0.6425, 0.1338, 0.0914], ["Sr", 0.7465, 0.6943, 0.8214], ["Sr", 0.5443, 0.4899, 0.353], ["O", 0.4452, 0.4093, 0.2099], ["O", 0.0162, 0.9388, 0.0983], ["N", 0.8467, 0.2009, 0.4556], ["Sr", 0.4294, 0.9015, 0.7837], ["O", 0.4888, 0.8322, 0.6004], ["Zr", 0.1232, 0.9824, 0.9832], ["O", 0.3484, 0.2193, 0.5031], ["Sr", 0.3675, 0.2598, 0.2892], ["Sr", 0.1814, 0.7836, 0.7223], ["O", 0.8696, 0.7357, 0.4482], ["Sr", 0.0385, 0.7131, 0.02], ["Sr", 0.288, 0.4795, 0.1275], ["O", 0.615, 0.8231, 0.8176], ["O", 0.0974, 0.1022, 0.5071], ["Zr", 0.7903, 0.3585, 0.0803], ["O", 0.0018, 0.0809, 0.921], ["Sr", 0.6632, 0.9048, 0.6508], ["Sr", 0.0358, 0.7117, 0.368], ["Zr", 0.8566, 0.8613, 0.1191], ["O", 0.8628, 0.7843, 0.9661], ["Sr", 0.8786, 0.215, 0.862], ["Sr", 0.8092, 0.6082, 0.2435], ["Sr", 0.1842, 0.9083, 0.5096], ["O", 0.1974, 0.6234, 0.0388], ["Sr", 0.911, 0.1163, 0.1206], ["O", 0.0237, 0.1275, 0.2844], ["Sr", 0.3081, 0.5621, 0.8851], ["Sr", 0.6876, 0.4052, 0.789], ["O", 0.0314, 0.9074, 0.6691], ["Sr", 0.3252, 0.7729, 0.0318], ["O", 0.5233, 0.3179, 0.7679], ["N", 0.4769, 0.8388, 0.1401], ["Sr", 0.5244, 0.4101, 0.0316], ["O", 0.2474, 0.9622, 0.0905], ["O", 0.1589, 0.7046, 0.5289], ["O", 0.161, 0.2599, 0.6818], ["O", 0.7281, 0.7856, 0.162], ["Sr", 0.9492, 0.3515, 0.5607], ["Sr", 0.6082, 0.1506, 0.8128], ["Zr", 0.9304, 0.056, 0.3953], ["O", 0.8232, 0.7912, 0.675], ["N", 0.7704, 0.2557, 0.2063], ["Zr", 0.7744, 0.1363, 0.6038], ["Zr", 0.1896, 0.2282, 0.528], ["Sr", 0.2505, 0.529, 0.5295], ["O", 0.555, 0.9395, 0.3804], ["Sr", 0.1413, 0.2752, 0.9965], ["Sr", 0.369, 0.1006, 0.0347], ["O", 0.2825, 0.9711, 0.6702], ["N", 0.7086, 0.5015, 0.1004], ["O", 0.3279, 0.4943, 0.6989], ["Zr", 0.441, 0.9525, 0.2563], ["N", 0.4802, 0.1086, 0.216], ["O", 0.8391, 0.9874, 0.2708], ["O", 0.7857, 0.0686, 0.7548], ["O", 0.4267, 0.5747, 0.4824], ["O", 0.8218, 0.289, 0.6903], ["Sr", 0.6384, 0.1119, 0.3687], ["N", 0.8582, 0.4544, 0.4003], ["Sr", 0.5722, 0.6647, 0.1478], ["Sr", 0.517, 0.3032, 0.5732], ["Sr", 0.148, 0.9749, 0.2559], ["N", 0.8203, 0.9834, 0.5198], ["Sr", 0.477, 0.6376, 0.677], ["O", 0.3013, 0.3717, 0.9542], ["O", 0.6389, 0.6616, 0.3573], ["O", 0.7777, 0.9896, 0.0433], ["Sr", 0.4247, 0.0164, 0.5278], ["O", 0.2148, 0.1013, 0.9168], ["O", 0.5156, 0.0446, 0.9318], ["Sr", 0.895, 0.9259, 0.8397], ["O", 0.9499, 0.3171, 0.0444], ["O", 0.951, 0.7353, 0.1905], ["N", 0.316, 0.9248, 0.3624], ["Zr", 0.9157, 0.8594, 0.5601], ["O", 0.6655, 0.5644, 0.6904], ["N", 0.7086, 0.2745, 0.9586], ["Sr", 0.4547, 0.7571, 0.4233], ["O", 0.2032, 0.3053, 0.1815], ["O", 0.3436, 0.7424, 0.8233], ["Sr", 0.7234, 0.8469, 0.3529], ["O", 0.4393, 0.5817, 0.0273], ["O", 0.6188, 0.3245, 0.4143], ["Sr", 0.3319, 0.3184, 0.7722], ["O", 0.1278, 0.3567, 0.4593], ["Zr", 0.7723, 0.3199, 0.3632], ["Sr", 0.6126, 0.8875, 0.003], ["O", 0.0137, 0.9051, 0.416]]}, "run_times": ["r²SCAN and HSE06 on the channel's crystal in our DFT code (8 atoms): 120 s on 16 vCPUs (Intel Xeon).", "melt, quench and vibrations of the glass with PET-MAD, 6 runs (96 atoms): 698 to 1,568 s each on 4 vCPUs (AMD EPYC, Intel Xeon).", "r²SCAN relaxation of the glass in our DFT code, with no result: 223 s on 16 vCPUs (AMD EPYC).", "r²SCAN relaxation of the glass in our DFT code, 5 runs (96 atoms): 232 to 1,030 s each on 16 vCPUs (AMD EPYC, Intel Xeon).", "levels of the glass in our DFT code, once with HSE06 and twice with dielectric-dependent PBE0, 5 runs (96 atoms): 337 to 606 s each on 16 vCPUs (AMD EPYC, Intel Xeon).", "melt and quench of the insulator on the channel with PET-MAD, 10 runs (218 atoms): 404 to 1,554 s each on 16 vCPUs (AMD EPYC, Intel Xeon).", "r²SCAN relaxation of the stack in our DFT code, 10 runs (218 atoms): 232 to 1,118 s each on 16 vCPUs (AMD EPYC, Intel Xeon)."]}